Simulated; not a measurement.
{"formula": "Cu2ZnGeSe4", "space_group": "I-42m", "property": "the band gap in the modified Becke–Johnson potential, a semilocal stand-in for a hybrid", "method": {"name": "the mBJ potential, starting from the crystal as relaxed in r²SCAN", "program": "VASP 6.6.1", "run_in": "mBJ", "in_general": "Tran and Blaha's potential (2009) is made for gaps. It is self-consistent on the ground state's structure and magnetic order, without spin–orbit coupling. In our tests against measured gaps, it erred by 0.2 eV without bias for 29 common s–p semiconductors, where r²SCAN was 0.55 too low. mBJ averaged 0.7 too low for wide-gap insulators, 0.4 for empty d shells and 1.3 for copper(I). Open d shells can be far off. VASP gives the potential and its levels, and our own scripts find the band edges.", "caveats": ["The authors of mBJ fitted its two parameters to the measured band gaps of 23 solids, and this crystal may have been among them."]}, "values": {"band_gap_in_mBJ_in_eV": 0.46, "excess_of_the_least_direct_gap_over_the_band_gap_in_mBJ_in_eV": 0}, "structure": {"cell": {"a": 5.58, "c": 11.187}, "sites": [["Cu", "4d", 0, 0.5, 0.25], ["Zn", "2a", 0, 0, 0], ["Ge", "2b", 0, 0, 0.5], ["Se", "8i", 0.2451, 0.2451, 0.3709]], "relaxed_in": "r²SCAN", "starting_structure": "a calculated one from the Materials Project"}, "notes_on_the_results": {"notes": ["Band gap in mBJ, by VASP, on the structure that r²SCAN gave: 0.46 eV, direct, at Γ.", "The potential's strength c, which follows from the cell's mean of |∇ρ|/ρ, is 1.27. Becke and Johnson's own potential has c = 1.", "Band gap in r²SCAN itself, by our DFT code in the ground state: 0.09 eV, direct, at Γ."]}, "run_times": {"this_calculation": ["VASP, mBJ ground state and band-edge search (8 atoms, 147 k-points): 2.5 min on 16 vCPUs (AMD EPYC)."]}}